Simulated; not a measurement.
{"formula": "Na2MgAlF7", "space_group": "Imma", "property": "barrier to an ion's migration", "of": {"ion": "F", "charge": -1, "mechanism": "vacancy", "path": "the easiest"}, "method": {"name": "r²SCAN in a supercell, on paths from nudged elastic bands in the learned potential PET-MAD", "program": "The DFT code, with UPET 0.3.1 and ASE 3.30 for the paths", "known_error": "For halide vacancies in seven simple salts in our tests, plain r²SCAN missed measured barriers by about 0.15 eV on average, and made the fluorides' too low."}, "notes": ["The barrier is the least energy, above the lowest form of one isolated vacancy, at which the hops that were found join into an endless path. The energy to make the vacancy, its binding to other defects, and zero-point motion are left out.", "The supercell has 88 atoms and repeats every 10.1 Å, with the crystal's lattice held. The vacancy is made by removing F⁻, against a uniform background charge, so no polaron goes with it.", "The potential's own figures and the hops' lengths come from structures that the learned potential PET-MAD relaxed and DFT didn't. The potential was trained on r²SCAN, and has no notion of charge.", "DFT starts each form from the potential's structure, and can relax it into another, so two forms with one energy in DFT may have become the same.", "An element's sites are numbered in the order in which the structure lists them.", "The search follows a limited number of forms and hops, and can miss a lower path.", "Fixed settings of the search for hops, unless a run says otherwise: BFGS relaxes the defect's forms to 0.015 eV/Å or for 150 steps, whichever comes first. Each hop is first relaxed halfway along, in up to 5 of the roomiest ways past the atoms in between. Only hops that may bear on a barrier, and a few more, get a band, by one of those ways. Another way gets one only if its middle lies below that band's top, so a lower way can be missed. A band starts with 5 to 9 images between its ends, and has springs of 1 eV/Å² and the improved tangent. FIRE moves it to 0.3 eV/Å or for 25 steps, and then, with its top image climbing and looser limits for the others, to 0.04 eV/Å or for 80 steps. A band that passes a resting place is split there. A top image that hasn't settled is then moved on its own, by BFGS. A hop is given up if its ends relax to other places, if over 0.12 eV/Å is left on its top image, or if an atom jumps over 2.2 Å between images. In a larger cell BFGS relaxes each form and saddle to 0.01 eV/Å or for 110 steps, with a saddle kept from moving along its unstable mode, or along its band if none is found. It counts as lost there if its fastest atom's distance to one of its 4 nearest neighbours changes by over 0.3 Å. Any band still running 120 minutes into the search is stopped, and so is any relaxation at 180 minutes.", "Fixed settings of the denser bands in PET-MAD: up to 12 hops that still have no saddle, and may decide the easiest path or the barrier that was asked for, get such bands from two starts, and keep the lower. Those have 7 to 35 images between their ends, whatever number the run has set, and springs of 5 eV/Å². FIRE moves them whole for up to 250 steps, and only then do their top images climb, by BFGS. They are given up 220 minutes into the search, and in this potential the search's other two limits on time are 180 minutes longer than usual.", "Fixed settings of DFT's correction of a hop: it takes up to 10 quasi-Newton steps, which start from the potential's force constants and move no atom over 0.2 Å. They end once the next is predicted to change the energy by under 0.02 eV, or 0.06 after the last that is allowed, and that change is added. A saddle whose first forces reach 0.15 eV/Å (rms) is also tested by a step off it, if any step is left.", "The remaining notes are on the crystal's structure and ground state.", "The gap of a halide in r²SCAN is typically 25 to 35% too narrow, by our tests."], "caution": "Some of these results are doubtful; see the notes after them.", "structure": {"cell": {"a": 7.027, "b": 9.977, "c": 7.299}, "sites": [["Na", "4a", 0, 0, 0], ["Na", "4c", 0.25, 0.25, 0.25], ["Mg", "4d", 0.25, 0.25, 0.75], ["Al", "4b", 0, 0, 0.5], ["F", "4e", 0, 0.25, 0.8638], ["F", "8h", 0, 0.0867, 0.2784], ["F", "16j", 0.186, 0.1125, 0.569]], "relaxed_in": "r²SCAN", "starting_structure": "a measured one from the Crystallography Open Database"}, "values": {"barrier_eV": 0.4, "path_crosses_the_crystal": "along b", "hops_calculated_in_DFT": [{"between": "the split form on F3/F3 and F3", "length_Å": 1.37, "saddle_above_the_lowest_form_eV": 0.33}, {"between": "F1 and the split form on F3/F3", "atoms_move_by_Å": [2.87, 1.37], "saddle_above_the_lowest_form_eV": 0.35}, {"between": "F1 and F3", "length_Å": 2.87, "saddle_above_the_lowest_form_eV": 0.36}, {"between": "F2 and F3", "length_Å": 2.63, "saddle_above_the_lowest_form_eV": 0.38}, {"between": "F2 and F3", "length_Å": 2.51, "saddle_above_the_lowest_form_eV": 0.4}, {"between": "F2 and the split form on F3/F3", "atoms_move_by_Å": [2.51, 1.37], "saddle_above_the_lowest_form_eV": 0.4}, {"between": "F1 and the split form on F3/F3", "atoms_move_by_Å": [2.64, 1.37], "saddle_above_the_lowest_form_eV": 0.47}], "energy_above_the_lowest_form_eV": {"F1": 0.0, "the split form on F3/F3": 0.19, "F2": 0.2, "F3": 0.33}, "neighbours_of_the_moving_ion": {"at_the_limiting_saddle": "1 Al at 1.74 Å and 1 Na at 2.26 Å", "nearest_other_atom_there": "F at 2.46 Å", "nearest_Al_there_had_they_not_moved": "1.58 Å", "nearest_Al_when_it_is_on_its_lattice_site": "1 at 1.79 Å"}, "by_the_learned_potential_alone": {"barrier_without_size_correction_eV": 0.47, "energies_along_the_limiting_hop_without_size_correction_eV": [0.24, 0.3, 0.34, 0.45, 0.46, 0.42, 0.38], "limiting_hop_bows_by_Å": 0.3}}, "ground_state": {"method": "r²SCAN", "program": "dft", "energy_above_hull_meV_per_atom": 0, "magnetic_order": "none"}, "notes_on_the_results": {"notes": ["As the potential relaxes it in this supercell, without DFT, the vacancy is lowest at F1. It is 0.24 eV higher at F2; 0.26 eV higher when split, with one F between two empty sites, F3 and F3, that lie 2.61 Å apart (that F has 1 Al at 1.75 Å and 2 Mg at 2.23 to 2.27 Å); and 0.39 eV higher at F3.", "For the lowest vacancy, the other forms and 2 of the other saddles, DFT's energy is that of a structure which the potential relaxed and DFT didn't, since DFT's forces on it were already small.", "The barrier isn't corrected for the strain between the defect and its periodic copies, which is often worth 0.1 eV. The potential's correction, from a cell of 176 atoms (12.4 Å), wasn't applied, since its energies shift there against each other by up to 0.13 eV, which for an anion's vacancy may come from a change of its charge in the potential, and not from strain.", "On the potential's vacancy and saddle, r²SCAN found forces of 0.03 eV/Å (rms). Relaxing the saddle in r²SCAN moved atoms by up to 0.10 Å. That took 1 step for the saddle.", "Of 32 candidate hops, the potential has a finished band for 7. Those with no finished band include one from F2 to the split form on F3/F3, in which 2 atoms move, by 2.63 and 1.37 Å, whose roughly relaxed middle lies at 0.49 eV.", "Joining hops into one network in all three directions takes 0.47 eV, by a calculation that rests partly on structures which only the potential relaxed.", "In the supercell the potential has 0.46 eV for the saddle that limits its own easiest path, and on the same structures, with no atom moved, a second potential, PET-OMat, has 0.44 eV."]}, "run_times": {"this_property": ["The learned potential PET-MAD, relaxations and nudged elastic bands for a vacancy's hops, then single points of the smaller cell in PET-OMat (87 atoms, at least 7 paths, minima and saddles relaxed again with 175 atoms): 21 min on 16 vCPUs (AMD EPYC).", "The learned potential PET-MAD, finite-difference Hessian to precondition DFT's steps, 11 runs (87 atoms): 87 s to 2.4 min each on 4 vCPUs, summing to 23 min.", "r²SCAN single point, 16 runs (87 atoms, 1 k-point, charged cell): 12 to 18 s each on 4 vCPUs (AMD EPYC), summing to 3.8 min.", "Together these used 7.4 vCPU-hours."]}}